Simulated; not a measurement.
{"material": "amorphous Ge₀.₉Ta₀.₁O₂.₀₅ on GaN", "family": "amorphous insulators on GaN and silicon carbide", "design": {"channel": "GaN", "host": "Ge", "guest": "Ta", "share": 0.1, "nitrogen": 0}, "what": "one periodic stack of amorphous Ge₀.₉Ta₀.₁O₂.₀₅ and GaN(0001), with two interfaces", "formula": "Ga120Ta4Ge35H18N120O89", "method": "Quenched from the melt with the learned potential PET-MAD, and partly relaxed in r²SCAN with the channel's inner planes held. The barriers use this stack's line-up, HSE06 edges for the channel, and dielectric-dependent PBE0 edges for the vibrating glass. The channel is two mirrored halves, whose backs are capped with hydrogen and face each other across a gap.", "check_against_measurements": {"summary": "Barriers for holes were compared with 18 photoemission values from three groups, mostly of simple oxides on GaN. A change of insulator within one group's values was 0.63 eV off, against 1.03 eV for predicting no change, but among the metal oxides alone it was hardly better than predicting no change. Barriers for electrons failed the same check (1.6 eV off, no better than no change), and oxynitrides, the interface's own dipole and the other properties are unchecked.", "properties": {"barrier for holes": {"bar": "missed, with an error in a change of 0.63 eV, where 0.5 was allowed and predicting no change gives 1.03", "least_change_taken_as_resolved": "0.65 eV"}}, "failed": {"barrier for electrons": "an error in a change of 1.63 eV, against a bar of 0.50 and 1.60 for predicting no change"}}, "known_limit": "Against 12 measured cases on GaN and SiC, ten of this method's conduction edges were within about 0.8 eV, as often high as low. MgO's was about 3 eV too low, and that of an oxide of Al and Ti 1.5 eV too high. So a change in the barrier for electrons between insulators was no better than predicting none.", "caveats": ["By our own rule, a cell is partly crystallised if its cations' strongest Bragg peak is over half a perfect crystal's. Glassy ones have 0.15 to 0.4 of it, and some lie between.", "The hybrid's gaps of these glasses can miss those of real films by about 2 eV either way. Silica's is 9.9 eV against a measured 8.9 (Afanas'ev and Stesmans, 2000), and MgO's barriers on GaN are 2.3 eV for holes and 0.1 for electrons, against a measured 1.2 and 2.8 (Supardan and colleagues, 2019)."], "quench_ps": 14.4, "partly_crystallised": false, "strongest_bragg_peak_of_the_cations": 0.213, "barriers_ev": {"electrons": 1.348, "holes": 2.133}, "r2scan_gap_at_one_k_point_ev": 2.089, "largest_force_left_ev_angstrom": 0.103, "structure_from_learned_potential": {"lattice_angstrom": [[9.567, 5.524, 0.0], [-9.567, 5.524, 0.0], [0.0, 0.0, 47.256]], "sites_fractional": [["Ga", 0.0066, 0.5018, 0.5927], ["Ga", 0.1788, 0.8421, 0.59], ["Ga", 0.0072, 0.0017, 0.5917], ["Ga", 0.1701, 0.3363, 0.5954], ["Ga", 0.3378, 0.6652, 0.5965], ["Ga", 0.3428, 0.1804, 0.5936], ["Ga", 0.4944, 0.506, 0.594], ["Ga", 0.6624, 0.8383, 0.5973], ["Ga", 0.5084, 0.0077, 0.594], ["Ga", 0.6754, 0.3439, 0.5948], ["Ga", 0.8419, 0.6709, 0.5925], ["Ga", 0.8446, 0.1613, 0.5962], ["N", 0.1723, 0.6722, 0.5802], ["N", 0.3435, 0.0124, 0.5799], ["N", 0.1733, 0.1704, 0.5803], ["N", 0.3302, 0.5031, 0.5788], ["N", 0.4995, 0.8388, 0.5806], ["N", 0.5096, 0.3422, 0.5804], ["N", 0.6724, 0.671, 0.5821], ["N", 0.838, 0.9959, 0.5798], ["N", 0.6785, 0.1748, 0.5828], ["N", 0.8394, 0.5052, 0.5794], ["N", 0.0078, 0.8364, 0.5793], ["N", 0.002, 0.3339, 0.5798], ["Ga", 0.1679, 0.6664, 0.5389], ["Ga", 0.3357, 0.0026, 0.5385], ["Ga", 0.1681, 0.1682, 0.539], ["Ga", 0.3323, 0.5003, 0.5387], ["Ga", 0.4995, 0.8332, 0.5395], ["Ga", 0.5017, 0.3349, 0.5392], ["Ga", 0.6671, 0.6676, 0.5399], ["Ga", 0.8329, 0.9993, 0.539], ["Ga", 0.6693, 0.1684, 0.5401], ["Ga", 0.8338, 0.5002, 0.5387], ["Ga", 0.0005, 0.8335, 0.538], ["Ga", 0.0002, 0.3327, 0.5391], ["N", 0.0, 0.5, 0.5252], ["N", 0.1667, 0.8333, 0.5252], ["N", 0.0, 0.0, 0.5252], ["N", 0.1667, 0.3333, 0.5252], ["N", 0.3333, 0.6667, 0.5252], ["N", 0.3333, 0.1667, 0.5252], ["N", 0.5, 0.5, 0.5252], ["N", 0.6667, 0.8333, 0.5252], ["N", 0.5, 0.0, 0.5252], ["N", 0.6667, 0.3333, 0.5252], ["N", 0.8333, 0.6667, 0.5252], ["N", 0.8333, 0.1667, 0.5252], ["Ga", 0.0, 0.5, 0.4838], ["Ga", 0.1667, 0.8333, 0.4838], ["Ga", 0.0, 0.0, 0.4838], ["Ga", 0.1667, 0.3333, 0.4838], ["Ga", 0.3333, 0.6667, 0.4838], ["Ga", 0.3333, 0.1667, 0.4838], ["Ga", 0.5, 0.5, 0.4838], ["Ga", 0.6667, 0.8333, 0.4838], ["Ga", 0.5, 0.0, 0.4838], ["Ga", 0.6667, 0.3333, 0.4838], ["Ga", 0.8333, 0.6667, 0.4838], ["Ga", 0.8333, 0.1667, 0.4838], ["N", 0.1667, 0.6667, 0.4703], ["N", 0.3333, 1.0, 0.4703], ["N", 0.1667, 0.1667, 0.4703], ["N", 0.3333, 0.5, 0.4703], ["N", 0.5, 0.8333, 0.4703], ["N", 0.5, 0.3333, 0.4703], ["N", 0.6667, 0.6667, 0.4703], ["N", 0.8333, 1.0, 0.4703], ["N", 0.6667, 0.1667, 0.4703], ["N", 0.8333, 0.5, 0.4703], ["N", 0.0, 0.8333, 0.4703], ["N", 1.0, 0.3333, 0.4703], ["Ga", 0.1667, 0.6667, 0.4289], ["Ga", 0.3333, 1.0, 0.4289], ["Ga", 0.1667, 0.1667, 0.4289], ["Ga", 0.3333, 0.5, 0.4289], ["Ga", 0.5, 0.8333, 0.4289], ["Ga", 0.5, 0.3333, 0.4289], ["Ga", 0.6667, 0.6667, 0.4289], ["Ga", 0.8333, 1.0, 0.4289], ["Ga", 0.6667, 0.1667, 0.4289], ["Ga", 0.8333, 0.5, 0.4289], ["Ga", 0.0, 0.8333, 0.4289], ["Ga", 1.0, 0.3333, 0.4289], ["N", 0.0, 0.5, 0.4153], ["N", 0.1667, 0.8333, 0.4153], ["N", 0.0, 0.0, 0.4153], ["N", 0.1667, 0.3333, 0.4153], ["N", 0.3333, 0.6667, 0.4153], ["N", 0.3333, 0.1667, 0.4153], ["N", 0.5, 0.5, 0.4153], ["N", 0.6667, 0.8333, 0.4153], ["N", 0.5, 0.0, 0.4153], ["N", 0.6667, 0.3333, 0.4153], ["N", 0.8333, 0.6667, 0.4153], ["N", 0.8333, 0.1667, 0.4153], ["Ga", 0.0, 0.5, 0.3739], ["Ga", 0.1667, 0.8333, 0.3739], ["Ga", 0.0, 0.0, 0.3739], ["Ga", 0.1667, 0.3333, 0.3739], ["Ga", 0.3333, 0.6667, 0.3739], ["Ga", 0.3333, 0.1667, 0.3739], ["Ga", 0.5, 0.5, 0.3739], ["Ga", 0.6667, 0.8333, 0.3739], ["Ga", 0.5, 0.0, 0.3739], ["Ga", 0.6667, 0.3333, 0.3739], ["Ga", 0.8333, 0.6667, 0.3739], ["Ga", 0.8333, 0.1667, 0.3739], ["N", 0.1667, 0.6667, 0.3604], ["N", 0.3333, 1.0, 0.3604], ["N", 0.1667, 0.1667, 0.3604], ["N", 0.3333, 0.5, 0.3604], ["N", 0.5, 0.8333, 0.3604], ["N", 0.5, 0.3333, 0.3604], ["N", 0.6667, 0.6667, 0.3604], ["N", 0.8333, 1.0, 0.3604], ["N", 0.6667, 0.1667, 0.3604], ["N", 0.8333, 0.5, 0.3604], ["N", 0.0, 0.8333, 0.3604], ["N", 1.0, 0.3333, 0.3604], ["H", 0.3333, 1.0, 0.3388], ["H", 0.1667, 0.1667, 0.3388], ["H", 0.3333, 0.5, 0.3388], ["H", 0.5, 0.8333, 0.3388], ["H", 0.6667, 0.6667, 0.3388], ["H", 0.6667, 0.1667, 0.3388], ["H", 0.8333, 0.5, 0.3388], ["H", 0.0, 0.8333, 0.3388], ["H", 1.0, 0.3333, 0.3388], ["Ga", 0.0008, 0.4964, 0.9991], ["Ga", 0.1633, 0.8333, 0.9987], ["Ga", 0.9948, 0.9985, 0.0012], ["Ga", 0.1664, 0.3328, 0.0019], ["Ga", 0.3355, 0.6669, 0.0015], ["Ga", 0.3294, 0.1641, 0.9998], ["Ga", 0.5021, 0.4997, 0.0003], ["Ga", 0.6647, 0.8344, 0.0013], ["Ga", 0.4949, 0.9984, 0.0014], ["Ga", 0.6659, 0.3329, 0.9994], ["Ga", 0.8371, 0.6701, 1.0], ["Ga", 0.8306, 0.1665, 0.0012], ["N", 0.1648, 0.6654, 0.0126], ["N", 0.328, 0.9974, 0.0139], ["N", 0.1634, 0.1637, 0.0138], ["N", 0.3368, 0.5, 0.0143], ["N", 0.5006, 0.8343, 0.0152], ["N", 0.5004, 0.3314, 0.0133], ["N", 0.67, 0.67, 0.0133], ["N", 0.8288, 0.001, 0.0148], ["N", 0.6642, 0.1686, 0.0132], ["N", 0.8335, 0.4994, 0.0123], ["N", 0.9984, 0.8332, 0.0141], ["N", 0.9972, 0.331, 0.0144], ["Ga", 0.1662, 0.6668, 0.0544], ["Ga", 0.332, 0.9994, 0.0548], ["Ga", 0.1665, 0.166, 0.055], ["Ga", 0.3343, 0.5003, 0.0552], ["Ga", 0.5004, 0.8336, 0.0557], ["Ga", 0.5002, 0.3328, 0.0547], ["Ga", 0.6675, 0.6674, 0.0548], ["Ga", 0.8328, 0.0002, 0.0555], ["Ga", 0.6664, 0.1672, 0.0549], ["Ga", 0.8336, 0.4998, 0.0544], ["Ga", 0.0001, 0.8331, 0.055], ["Ga", 0.9996, 0.3332, 0.0553], ["N", 0.0, 0.5, 0.0685], ["N", 0.1667, 0.8333, 0.0685], ["N", 0.0, 0.0, 0.0685], ["N", 0.1667, 0.3333, 0.0685], ["N", 0.3333, 0.6667, 0.0685], ["N", 0.3333, 0.1667, 0.0685], ["N", 0.5, 0.5, 0.0685], ["N", 0.6667, 0.8333, 0.0685], ["N", 0.5, 0.0, 0.0685], ["N", 0.6667, 0.3333, 0.0685], ["N", 0.8333, 0.6667, 0.0685], ["N", 0.8333, 0.1667, 0.0685], ["Ga", 0.0, 0.5, 0.1099], ["Ga", 0.1667, 0.8333, 0.1099], ["Ga", 0.0, 0.0, 0.1099], ["Ga", 0.1667, 0.3333, 0.1099], ["Ga", 0.3333, 0.6667, 0.1099], ["Ga", 0.3333, 0.1667, 0.1099], ["Ga", 0.5, 0.5, 0.1099], ["Ga", 0.6667, 0.8333, 0.1099], ["Ga", 0.5, 0.0, 0.1099], ["Ga", 0.6667, 0.3333, 0.1099], ["Ga", 0.8333, 0.6667, 0.1099], ["Ga", 0.8333, 0.1667, 0.1099], ["N", 0.1667, 0.6667, 0.1235], ["N", 0.3333, 1.0, 0.1235], ["N", 0.1667, 0.1667, 0.1235], ["N", 0.3333, 0.5, 0.1235], ["N", 0.5, 0.8333, 0.1235], ["N", 0.5, 0.3333, 0.1235], ["N", 0.6667, 0.6667, 0.1235], ["N", 0.8333, 1.0, 0.1235], ["N", 0.6667, 0.1667, 0.1235], ["N", 0.8333, 0.5, 0.1235], ["N", 0.0, 0.8333, 0.1235], ["N", 1.0, 0.3333, 0.1235], ["Ga", 0.1667, 0.6667, 0.1649], ["Ga", 0.3333, 1.0, 0.1649], ["Ga", 0.1667, 0.1667, 0.1649], ["Ga", 0.3333, 0.5, 0.1649], ["Ga", 0.5, 0.8333, 0.1649], ["Ga", 0.5, 0.3333, 0.1649], ["Ga", 0.6667, 0.6667, 0.1649], ["Ga", 0.8333, 1.0, 0.1649], ["Ga", 0.6667, 0.1667, 0.1649], ["Ga", 0.8333, 0.5, 0.1649], ["Ga", 0.0, 0.8333, 0.1649], ["Ga", 1.0, 0.3333, 0.1649], ["N", 0.0, 0.5, 0.1784], ["N", 0.1667, 0.8333, 0.1784], ["N", 0.0, 0.0, 0.1784], ["N", 0.1667, 0.3333, 0.1784], ["N", 0.3333, 0.6667, 0.1784], ["N", 0.3333, 0.1667, 0.1784], ["N", 0.5, 0.5, 0.1784], ["N", 0.6667, 0.8333, 0.1784], ["N", 0.5, 0.0, 0.1784], ["N", 0.6667, 0.3333, 0.1784], ["N", 0.8333, 0.6667, 0.1784], ["N", 0.8333, 0.1667, 0.1784], ["Ga", 0.0, 0.5, 0.2198], ["Ga", 0.1667, 0.8333, 0.2198], ["Ga", 0.0, 0.0, 0.2198], ["Ga", 0.1667, 0.3333, 0.2198], ["Ga", 0.3333, 0.6667, 0.2198], ["Ga", 0.3333, 0.1667, 0.2198], ["Ga", 0.5, 0.5, 0.2198], ["Ga", 0.6667, 0.8333, 0.2198], ["Ga", 0.5, 0.0, 0.2198], ["Ga", 0.6667, 0.3333, 0.2198], ["Ga", 0.8333, 0.6667, 0.2198], ["Ga", 0.8333, 0.1667, 0.2198], ["N", 0.1667, 0.6667, 0.2334], ["N", 0.3333, 1.0, 0.2334], ["N", 0.1667, 0.1667, 0.2334], ["N", 0.3333, 0.5, 0.2334], ["N", 0.5, 0.8333, 0.2334], ["N", 0.5, 0.3333, 0.2334], ["N", 0.6667, 0.6667, 0.2334], ["N", 0.8333, 1.0, 0.2334], ["N", 0.6667, 0.1667, 0.2334], ["N", 0.8333, 0.5, 0.2334], ["N", 0.0, 0.8333, 0.2334], ["N", 1.0, 0.3333, 0.2334], ["H", 0.3333, 1.0, 0.255], ["H", 0.1667, 0.1667, 0.255], ["H", 0.3333, 0.5, 0.255], ["H", 0.5, 0.8333, 0.255], ["H", 0.6667, 0.6667, 0.255], ["H", 0.6667, 0.1667, 0.255], ["H", 0.8333, 0.5, 0.255], ["H", 0.0, 0.8333, 0.255], ["H", 1.0, 0.3333, 0.255], ["O", 0.9445, 0.271, 0.7948], ["Ge", 0.4924, 0.6822, 0.66], ["O", 0.0208, 0.0165, 0.8699], ["O", 0.6799, 0.0723, 0.8134], ["O", 0.4639, 0.3796, 0.8012], ["O", 0.808, 0.1439, 0.9612], ["O", 0.4727, 0.8557, 0.9124], ["Ge", 0.6282, 0.5801, 0.8807], ["Ta", 0.782, 0.2703, 0.9286], ["O", 0.0473, 0.6409, 0.9176], ["Ge", 0.7863, 0.2508, 0.8059], ["O", 0.6971, 0.3556, 0.956], ["Ge", 0.3223, 0.4399, 0.8993], ["O", 0.3389, 0.0069, 0.6846], ["Ta", 0.0165, 0.1547, 0.8903], ["O", 0.2613, 0.8248, 0.8809], ["O", 0.2021, 0.8786, 0.6313], ["O", 0.9724, 0.2894, 0.9204], ["Ge", 0.0494, 0.2008, 0.7869], ["Ge", 0.8682, 0.7588, 0.8008], ["Ge", 0.6791, 0.5071, 0.945], ["O", 0.5948, 0.1441, 0.7351], ["O", 0.735, 0.0053, 0.6275], ["Ge", 0.506, 0.9703, 0.8234], ["O", 0.0333, 0.8085, 0.7862], ["Ge", 0.6108, 0.5083, 0.8195], ["O", 0.6592, 0.8053, 0.6728], ["O", 0.6401, 0.0359, 0.6873], ["O", 0.1877, 0.6876, 0.7668], ["O", 0.1335, 0.8393, 0.961], ["O", 0.6916, 0.5238, 0.9094], ["O", 0.3463, 0.1694, 0.9622], ["Ge", 0.0414, 0.1241, 0.6517], ["O", 0.4612, 0.806, 0.8374], ["O", 0.775, 0.5741, 0.8045], ["O", 0.9821, 0.0467, 0.7685], ["Ge", 0.1919, 0.9741, 0.7052], ["O", 0.1843, 0.8653, 0.7316], ["Ge", 0.2924, 0.1785, 0.9287], ["O", 0.3486, 0.077, 0.9086], ["O", 0.7346, 0.9931, 0.7419], ["O", 0.4508, 0.516, 0.6727], ["O", 0.9925, 0.459, 0.9604], ["O", 0.911, 0.6263, 0.74], ["O", 0.0391, 0.2331, 0.6259], ["O", 0.4383, 0.8613, 0.7336], ["O", 0.6545, 0.8563, 0.9598], ["O", 0.1748, 0.3431, 0.9641], ["Ta", 0.4289, 0.9814, 0.8925], ["Ge", 0.1087, 0.4194, 0.9418], ["Ge", 0.4534, 0.6748, 0.8157], ["O", 0.9587, 0.4691, 0.6301], ["O", 0.6823, 0.3914, 0.6339], ["O", 0.9061, 0.0766, 0.6757], ["Ge", 0.7181, 0.3138, 0.7444], ["O", 0.8878, 0.8533, 0.7232], ["Ge", 0.8243, 0.9977, 0.9465], ["O", 0.9167, 0.2175, 0.8659], ["O", 0.7465, 0.7554, 0.8779], ["O", 0.3536, 0.1681, 0.6353], ["O", 0.9365, 0.9598, 0.9645], ["O", 0.4708, 0.5802, 0.8851], ["O", 0.5186, 0.6925, 0.6232], ["O", 0.8908, 0.6832, 0.6323], ["O", 0.0448, 0.2601, 0.7182], ["Ge", 0.0924, 0.6774, 0.8816], ["O", 0.5978, 0.6598, 0.824], ["O", 0.3626, 0.3889, 0.6228], ["Ge", 0.9811, 0.3707, 0.7056], ["O", 0.3617, 0.3992, 0.7242], ["O", 0.1895, 0.3161, 0.8785], ["O", 0.1404, 0.4948, 0.6902], ["O", 0.4546, 0.7233, 0.7804], ["Ge", 0.3685, 0.8088, 0.7676], ["O", 0.3092, 0.5087, 0.8214], ["Ge", 0.9117, 0.3714, 0.8646], ["O", 0.2302, 0.5727, 0.6293], ["Ge", 0.8092, 0.6704, 0.7175], ["O", 0.1543, 0.211, 0.8168], ["O", 0.6267, 0.1289, 0.9133], ["O", 0.8444, 0.6496, 0.9589], ["Ta", 0.8433, 0.488, 0.656], ["O", 0.8966, 0.8548, 0.8308], ["O", 0.1231, 0.1413, 0.9226], ["Ge", 0.2982, 0.3654, 0.8029], ["O", 0.3968, 0.3513, 0.9168], ["O", 0.4901, 0.0469, 0.8553], ["O", 0.6305, 0.6205, 0.7193], ["O", 0.0697, 0.6748, 0.6673], ["O", 0.2047, 0.239, 0.6724], ["O", 0.0541, 0.9096, 0.6805], ["Ge", 0.5276, 0.4416, 0.7108], ["O", 0.485, 0.9818, 0.9634], ["Ge", 0.0393, 0.8131, 0.6501], ["Ge", 0.0062, 0.757, 0.9353], ["O", 0.3638, 0.681, 0.9635], ["O", 0.4898, 0.3188, 0.6826], ["O", 0.8531, 0.3564, 0.6811], ["O", 0.5492, 0.5135, 0.9629], ["O", 0.9838, 0.713, 0.861], ["O", 0.9742, 0.8439, 0.9095], ["O", 0.2044, 0.3356, 0.7703], ["O", 0.2445, 0.5206, 0.9185], ["Ge", 0.3617, 0.0216, 0.6483], ["O", 0.812, 0.5984, 0.6846], ["O", 0.8239, 0.3793, 0.8962], ["O", 0.0229, 0.9776, 0.632], ["O", 0.8951, 0.368, 0.7369], ["O", 0.8375, 0.0231, 0.9111], ["O", 0.3731, 0.7331, 0.6728], ["Ge", 0.9239, 0.8318, 0.8682], ["O", 0.8106, 0.3574, 0.8353], ["O", 0.197, 0.1126, 0.7234], ["O", 0.7138, 0.3138, 0.7814], ["O", 0.4012, 0.9421, 0.7932], ["O", 0.6449, 0.4105, 0.7319], ["O", 0.0757, 0.5244, 0.8666], ["Ge", 0.0702, 0.7432, 0.7562], ["Ge", 0.6008, 0.9992, 0.7233], ["Ge", 0.3893, 0.3413, 0.656], ["O", 0.761, 0.7841, 0.7763], ["Ge", 0.4832, 0.838, 0.9484], ["O", 0.4925, 0.0057, 0.6334], ["Ge", 0.1964, 0.6189, 0.6624], ["Ge", 0.8328, 0.9177, 0.7514], ["O", 0.6101, 0.4581, 0.8549], ["Ge", 0.7287, 0.9826, 0.6643], ["Ge", 0.2025, 0.2654, 0.7125]]}, "structure_after_r2scan": {"lattice_angstrom": [[9.567, 5.524, 0.0], [-9.567, 5.524, 0.0], [0.0, 0.0, 47.256]], "sites_fractional": [["Ga", 0.0039, 0.4994, 0.5929], ["Ga", 0.1756, 0.8402, 0.5899], ["Ga", 0.0022, 0.9978, 0.5915], ["Ga", 0.1669, 0.3338, 0.5956], ["Ga", 0.3327, 0.659, 0.5961], ["Ga", 0.3383, 0.1789, 0.5939], ["Ga", 0.4889, 0.5034, 0.5944], ["Ga", 0.6578, 0.8349, 0.5972], ["Ga", 0.5051, 0.0043, 0.5943], ["Ga", 0.6714, 0.3408, 0.594], ["Ga", 0.8374, 0.6676, 0.592], ["Ga", 0.8479, 0.1639, 0.5951], ["N", 0.1693, 0.6704, 0.5803], ["N", 0.3408, 0.0109, 0.5801], ["N", 0.1683, 0.1668, 0.5803], ["N", 0.327, 0.4993, 0.5783], ["N", 0.4957, 0.8355, 0.5807], ["N", 0.5056, 0.3399, 0.5803], ["N", 0.6689, 0.6695, 0.5822], ["N", 0.8348, 0.9954, 0.5797], ["N", 0.6768, 0.1718, 0.5831], ["N", 0.8364, 0.5025, 0.5792], ["N", 0.0044, 0.8334, 0.5791], ["N", 0.0028, 0.335, 0.5792], ["Ga", 0.1675, 0.6661, 0.539], ["Ga", 0.3356, 0.0027, 0.5387], ["Ga", 0.1675, 0.1679, 0.539], ["Ga", 0.3319, 0.4998, 0.5384], ["Ga", 0.499, 0.8329, 0.5396], ["Ga", 0.5009, 0.3346, 0.5391], ["Ga", 0.6663, 0.6674, 0.5399], ["Ga", 0.8327, 0.9992, 0.5389], ["Ga", 0.6689, 0.1678, 0.5401], ["Ga", 0.8336, 0.5, 0.5385], ["Ga", 0.0001, 0.8332, 0.5379], ["Ga", 0.0007, 0.3333, 0.5388], ["N", 0.0, 0.5, 0.5252], ["N", 0.1667, 0.8333, 0.5252], ["N", 0.0, 0.0, 0.5252], ["N", 0.1667, 0.3333, 0.5252], ["N", 0.3333, 0.6667, 0.5252], ["N", 0.3333, 0.1667, 0.5252], ["N", 0.5, 0.5, 0.5252], ["N", 0.6667, 0.8333, 0.5252], ["N", 0.5, 0.0, 0.5252], ["N", 0.6667, 0.3333, 0.5252], ["N", 0.8333, 0.6667, 0.5252], ["N", 0.8333, 0.1667, 0.5252], ["Ga", 0.0, 0.5, 0.4838], ["Ga", 0.1667, 0.8333, 0.4838], ["Ga", 0.0, 0.0, 0.4838], ["Ga", 0.1667, 0.3333, 0.4838], ["Ga", 0.3333, 0.6667, 0.4838], ["Ga", 0.3333, 0.1667, 0.4838], ["Ga", 0.5, 0.5, 0.4838], ["Ga", 0.6667, 0.8333, 0.4838], ["Ga", 0.5, 0.0, 0.4838], ["Ga", 0.6667, 0.3333, 0.4838], ["Ga", 0.8333, 0.6667, 0.4838], ["Ga", 0.8333, 0.1667, 0.4838], ["N", 0.1667, 0.6667, 0.4703], ["N", 0.3333, 1.0, 0.4703], ["N", 0.1667, 0.1667, 0.4703], ["N", 0.3333, 0.5, 0.4703], ["N", 0.5, 0.8333, 0.4703], ["N", 0.5, 0.3333, 0.4703], ["N", 0.6667, 0.6667, 0.4703], ["N", 0.8333, 1.0, 0.4703], ["N", 0.6667, 0.1667, 0.4703], ["N", 0.8333, 0.5, 0.4703], ["N", 0.0, 0.8333, 0.4703], ["N", 1.0, 0.3333, 0.4703], ["Ga", 0.1667, 0.6667, 0.4289], ["Ga", 0.3333, 1.0, 0.4289], ["Ga", 0.1667, 0.1667, 0.4289], ["Ga", 0.3333, 0.5, 0.4289], ["Ga", 0.5, 0.8333, 0.4289], ["Ga", 0.5, 0.3333, 0.4289], ["Ga", 0.6667, 0.6667, 0.4289], ["Ga", 0.8333, 1.0, 0.4289], ["Ga", 0.6667, 0.1667, 0.4289], ["Ga", 0.8333, 0.5, 0.4289], ["Ga", 0.0, 0.8333, 0.4289], ["Ga", 1.0, 0.3333, 0.4289], ["N", 0.0, 0.5, 0.4153], ["N", 0.1667, 0.8333, 0.4153], ["N", 0.0, 0.0, 0.4153], ["N", 0.1667, 0.3333, 0.4153], ["N", 0.3333, 0.6667, 0.4153], ["N", 0.3333, 0.1667, 0.4153], ["N", 0.5, 0.5, 0.4153], ["N", 0.6667, 0.8333, 0.4153], ["N", 0.5, 0.0, 0.4153], ["N", 0.6667, 0.3333, 0.4153], ["N", 0.8333, 0.6667, 0.4153], ["N", 0.8333, 0.1667, 0.4153], ["Ga", 0.0, 0.5, 0.3739], ["Ga", 0.1667, 0.8333, 0.3739], ["Ga", 0.0, 0.0, 0.3739], ["Ga", 0.1667, 0.3333, 0.3739], ["Ga", 0.3333, 0.6667, 0.3739], ["Ga", 0.3333, 0.1667, 0.3739], ["Ga", 0.5, 0.5, 0.3739], ["Ga", 0.6667, 0.8333, 0.3739], ["Ga", 0.5, 0.0, 0.3739], ["Ga", 0.6667, 0.3333, 0.3739], ["Ga", 0.8333, 0.6667, 0.3739], ["Ga", 0.8333, 0.1667, 0.3739], ["N", 0.1667, 0.6667, 0.3604], ["N", 0.3333, 1.0, 0.3604], ["N", 0.1667, 0.1667, 0.3604], ["N", 0.3333, 0.5, 0.3604], ["N", 0.5, 0.8333, 0.3604], ["N", 0.5, 0.3333, 0.3604], ["N", 0.6667, 0.6667, 0.3604], ["N", 0.8333, 1.0, 0.3604], ["N", 0.6667, 0.1667, 0.3604], ["N", 0.8333, 0.5, 0.3604], ["N", 0.0, 0.8333, 0.3604], ["N", 1.0, 0.3333, 0.3604], ["H", 0.3333, 1.0, 0.3388], ["H", 0.1667, 0.1667, 0.3388], ["H", 0.3333, 0.5, 0.3388], ["H", 0.5, 0.8333, 0.3388], ["H", 0.6667, 0.6667, 0.3388], ["H", 0.6667, 0.1667, 0.3388], ["H", 0.8333, 0.5, 0.3388], ["H", 0.0, 0.8333, 0.3388], ["H", 1.0, 0.3333, 0.3388], ["Ga", 0.9993, 0.4946, 0.9989], ["Ga", 0.1621, 0.8317, 0.9981], ["Ga", 0.9938, 0.9968, 0.001], ["Ga", 0.1648, 0.3307, 0.0013], ["Ga", 0.3336, 0.6647, 0.0012], ["Ga", 0.3282, 0.1628, 0.9995], ["Ga", 0.5003, 0.4985, 0.0002], ["Ga", 0.6632, 0.8326, 0.0013], ["Ga", 0.493, 0.9963, 0.0009], ["Ga", 0.6649, 0.3314, 0.9995], ["Ga", 0.8357, 0.6685, 0.9999], ["Ga", 0.8295, 0.1651, 0.001], ["N", 0.1637, 0.6641, 0.0124], ["N", 0.3268, 0.9959, 0.0136], ["N", 0.1624, 0.1623, 0.0136], ["N", 0.3347, 0.4978, 0.014], ["N", 0.4992, 0.8325, 0.0149], ["N", 0.4991, 0.3301, 0.0131], ["N", 0.6688, 0.6683, 0.0132], ["N", 0.8278, 0.9995, 0.0146], ["N", 0.6626, 0.1664, 0.0129], ["N", 0.8325, 0.4983, 0.0123], ["N", 0.9978, 0.8319, 0.0139], ["N", 0.9962, 0.3295, 0.0143], ["Ga", 0.166, 0.6668, 0.0542], ["Ga", 0.3317, 0.9991, 0.0546], ["Ga", 0.1663, 0.166, 0.0549], ["Ga", 0.3338, 0.4999, 0.0551], ["Ga", 0.5001, 0.8334, 0.0555], ["Ga", 0.4998, 0.3325, 0.0546], ["Ga", 0.6673, 0.6672, 0.0549], ["Ga", 0.8327, 0.0001, 0.0554], ["Ga", 0.6661, 0.1668, 0.0548], ["Ga", 0.8335, 0.4997, 0.0544], ["Ga", 0.0001, 0.8331, 0.0549], ["Ga", 0.9996, 0.3331, 0.0552], ["N", 0.0, 0.5, 0.0685], ["N", 0.1667, 0.8333, 0.0685], ["N", 0.0, 0.0, 0.0685], ["N", 0.1667, 0.3333, 0.0685], ["N", 0.3333, 0.6667, 0.0685], ["N", 0.3333, 0.1667, 0.0685], ["N", 0.5, 0.5, 0.0685], ["N", 0.6667, 0.8333, 0.0685], ["N", 0.5, 0.0, 0.0685], ["N", 0.6667, 0.3333, 0.0685], ["N", 0.8333, 0.6667, 0.0685], ["N", 0.8333, 0.1667, 0.0685], ["Ga", 0.0, 0.5, 0.1099], ["Ga", 0.1667, 0.8333, 0.1099], ["Ga", 0.0, 0.0, 0.1099], ["Ga", 0.1667, 0.3333, 0.1099], ["Ga", 0.3333, 0.6667, 0.1099], ["Ga", 0.3333, 0.1667, 0.1099], ["Ga", 0.5, 0.5, 0.1099], ["Ga", 0.6667, 0.8333, 0.1099], ["Ga", 0.5, 0.0, 0.1099], ["Ga", 0.6667, 0.3333, 0.1099], ["Ga", 0.8333, 0.6667, 0.1099], ["Ga", 0.8333, 0.1667, 0.1099], ["N", 0.1667, 0.6667, 0.1235], ["N", 0.3333, 1.0, 0.1235], ["N", 0.1667, 0.1667, 0.1235], ["N", 0.3333, 0.5, 0.1235], ["N", 0.5, 0.8333, 0.1235], ["N", 0.5, 0.3333, 0.1235], ["N", 0.6667, 0.6667, 0.1235], ["N", 0.8333, 1.0, 0.1235], ["N", 0.6667, 0.1667, 0.1235], ["N", 0.8333, 0.5, 0.1235], ["N", 0.0, 0.8333, 0.1235], ["N", 1.0, 0.3333, 0.1235], ["Ga", 0.1667, 0.6667, 0.1649], ["Ga", 0.3333, 1.0, 0.1649], ["Ga", 0.1667, 0.1667, 0.1649], ["Ga", 0.3333, 0.5, 0.1649], ["Ga", 0.5, 0.8333, 0.1649], ["Ga", 0.5, 0.3333, 0.1649], ["Ga", 0.6667, 0.6667, 0.1649], ["Ga", 0.8333, 1.0, 0.1649], ["Ga", 0.6667, 0.1667, 0.1649], ["Ga", 0.8333, 0.5, 0.1649], ["Ga", 0.0, 0.8333, 0.1649], ["Ga", 1.0, 0.3333, 0.1649], ["N", 0.0, 0.5, 0.1784], ["N", 0.1667, 0.8333, 0.1784], ["N", 0.0, 0.0, 0.1784], ["N", 0.1667, 0.3333, 0.1784], ["N", 0.3333, 0.6667, 0.1784], ["N", 0.3333, 0.1667, 0.1784], ["N", 0.5, 0.5, 0.1784], ["N", 0.6667, 0.8333, 0.1784], ["N", 0.5, 0.0, 0.1784], ["N", 0.6667, 0.3333, 0.1784], ["N", 0.8333, 0.6667, 0.1784], ["N", 0.8333, 0.1667, 0.1784], ["Ga", 0.0, 0.5, 0.2198], ["Ga", 0.1667, 0.8333, 0.2198], ["Ga", 0.0, 0.0, 0.2198], ["Ga", 0.1667, 0.3333, 0.2198], ["Ga", 0.3333, 0.6667, 0.2198], ["Ga", 0.3333, 0.1667, 0.2198], ["Ga", 0.5, 0.5, 0.2198], ["Ga", 0.6667, 0.8333, 0.2198], ["Ga", 0.5, 0.0, 0.2198], ["Ga", 0.6667, 0.3333, 0.2198], ["Ga", 0.8333, 0.6667, 0.2198], ["Ga", 0.8333, 0.1667, 0.2198], ["N", 0.1667, 0.6667, 0.2334], ["N", 0.3333, 1.0, 0.2334], ["N", 0.1667, 0.1667, 0.2334], ["N", 0.3333, 0.5, 0.2334], ["N", 0.5, 0.8333, 0.2334], ["N", 0.5, 0.3333, 0.2334], ["N", 0.6667, 0.6667, 0.2334], ["N", 0.8333, 1.0, 0.2334], ["N", 0.6667, 0.1667, 0.2334], ["N", 0.8333, 0.5, 0.2334], ["N", 0.0, 0.8333, 0.2334], ["N", 1.0, 0.3333, 0.2334], ["H", 0.3333, 1.0, 0.255], ["H", 0.1667, 0.1667, 0.255], ["H", 0.3333, 0.5, 0.255], ["H", 0.5, 0.8333, 0.255], ["H", 0.6667, 0.6667, 0.255], ["H", 0.6667, 0.1667, 0.255], ["H", 0.8333, 0.5, 0.255], ["H", 0.0, 0.8333, 0.255], ["H", 1.0, 0.3333, 0.255], ["O", 0.9211, 0.2437, 0.7928], ["Ge", 0.4681, 0.6579, 0.6591], ["O", 0.007, 0.0031, 0.8687], ["O", 0.6619, 0.0445, 0.8143], ["O", 0.4399, 0.3464, 0.8047], ["O", 0.8042, 0.1387, 0.961], ["O", 0.4683, 0.8453, 0.912], ["Ge", 0.6174, 0.5673, 0.881], ["Ta", 0.7728, 0.262, 0.9282], ["O", 0.0294, 0.6241, 0.9174], ["Ge", 0.7665, 0.2227, 0.8062], ["O", 0.691, 0.3501, 0.9559], ["Ge", 0.3108, 0.4284, 0.8989], ["O", 0.3215, 0.9888, 0.685], ["Ta", 0.007, 0.1418, 0.8897], ["O", 0.2477, 0.8091, 0.8822], ["O", 0.1918, 0.8672, 0.6314], ["O", 0.9634, 0.2811, 0.9195], ["Ge", 0.031, 0.1768, 0.7874], ["Ge", 0.8446, 0.735, 0.8007], ["Ge", 0.6731, 0.5017, 0.9453], ["O", 0.5628, 0.1124, 0.7337], ["O", 0.7156, 0.9732, 0.6281], ["Ge", 0.4867, 0.9435, 0.8237], ["O", 0.0086, 0.7844, 0.7856], ["Ge", 0.5918, 0.4825, 0.8204], ["O", 0.6359, 0.7723, 0.6726], ["O", 0.6141, 0.0002, 0.6877], ["O", 0.1619, 0.6614, 0.7658], ["O", 0.1293, 0.8281, 0.9601], ["O", 0.6835, 0.5135, 0.9096], ["O", 0.3371, 0.1586, 0.9618], ["Ge", 0.0174, 0.1068, 0.6511], ["O", 0.4419, 0.7805, 0.8383], ["O", 0.7513, 0.5492, 0.8031], ["O", 0.9691, 0.0301, 0.7666], ["Ge", 0.1739, 0.956, 0.7053], ["O", 0.1676, 0.8519, 0.7326], ["Ge", 0.2849, 0.1691, 0.9283], ["O", 0.3405, 0.0681, 0.9079], ["O", 0.7138, 0.9759, 0.7433], ["O", 0.4174, 0.4915, 0.6716], ["O", 0.987, 0.4527, 0.9604], ["O", 0.8929, 0.6102, 0.7376], ["O", 0.0139, 0.2152, 0.6248], ["O", 0.4171, 0.825, 0.7343], ["O", 0.6513, 0.8513, 0.9596], ["O", 0.1645, 0.3312, 0.9633], ["Ta", 0.4169, 0.9668, 0.8927], ["Ge", 0.0988, 0.4098, 0.9414], ["Ge", 0.4297, 0.6449, 0.8174], ["O", 0.9391, 0.4521, 0.6295], ["O", 0.6659, 0.3825, 0.633], ["O", 0.8835, 0.0517, 0.6756], ["Ge", 0.684, 0.2787, 0.7452], ["O", 0.8596, 0.836, 0.7219], ["Ge", 0.8211, 0.9929, 0.9467], ["O", 0.9069, 0.2043, 0.8651], ["O", 0.7342, 0.7427, 0.8779], ["O", 0.3423, 0.1555, 0.6358], ["O", 0.9342, 0.9551, 0.9642], ["O", 0.4587, 0.5661, 0.8837], ["O", 0.4976, 0.671, 0.6222], ["O", 0.8796, 0.672, 0.6317], ["O", 0.0194, 0.2402, 0.718], ["Ge", 0.0779, 0.6625, 0.8816], ["O", 0.5785, 0.6344, 0.8233], ["O", 0.3459, 0.3696, 0.6216], ["Ge", 0.9529, 0.3483, 0.7054], ["O", 0.3347, 0.38, 0.7236], ["O", 0.1799, 0.3036, 0.8776], ["O", 0.1124, 0.4684, 0.689], ["O", 0.4191, 0.6811, 0.7817], ["Ge", 0.3437, 0.7753, 0.7682], ["O", 0.289, 0.4791, 0.825], ["Ge", 0.9, 0.3572, 0.864], ["O", 0.2077, 0.5496, 0.6275], ["Ge", 0.7883, 0.655, 0.7162], ["O", 0.1269, 0.1801, 0.8183], ["O", 0.6186, 0.1185, 0.9133], ["O", 0.8382, 0.6447, 0.9589], ["Ta", 0.8245, 0.4718, 0.6555], ["O", 0.8777, 0.8337, 0.8304], ["O", 0.115, 0.1289, 0.9215], ["Ge", 0.2756, 0.3359, 0.8061], ["O", 0.3876, 0.3418, 0.9163], ["O", 0.4718, 0.025, 0.855], ["O", 0.6078, 0.5923, 0.7189], ["O", 0.0524, 0.6557, 0.6663], ["O", 0.1804, 0.221, 0.6715], ["O", 0.0359, 0.8879, 0.6807], ["Ge", 0.5015, 0.4123, 0.7129], ["O", 0.477, 0.9729, 0.9629], ["Ge", 0.0279, 0.7973, 0.65], ["Ge", 0.9983, 0.7476, 0.9352], ["O", 0.3602, 0.6729, 0.963], ["O", 0.4689, 0.3017, 0.6828], ["O", 0.8282, 0.3352, 0.6801], ["O", 0.5422, 0.5091, 0.9626], ["O", 0.9736, 0.7015, 0.8605], ["O", 0.9663, 0.8329, 0.9089], ["O", 0.1899, 0.3147, 0.7728], ["O", 0.2328, 0.51, 0.9175], ["Ge", 0.3502, 0.0087, 0.6488], ["O", 0.7932, 0.583, 0.6836], ["O", 0.8104, 0.3645, 0.8951], ["O", 0.0129, 0.967, 0.6317], ["O", 0.861, 0.3411, 0.7361], ["O", 0.8296, 0.0122, 0.9111], ["O", 0.3491, 0.7111, 0.6708], ["Ge", 0.911, 0.8178, 0.8679], ["O", 0.7977, 0.3378, 0.8344], ["O", 0.1749, 0.0952, 0.7222], ["O", 0.6823, 0.2744, 0.7822], ["O", 0.383, 0.9129, 0.7932], ["O", 0.6049, 0.3736, 0.7355], ["O", 0.0622, 0.5122, 0.8655], ["Ge", 0.0486, 0.7226, 0.7555], ["Ge", 0.5753, 0.9685, 0.7238], ["Ge", 0.3676, 0.3222, 0.6559], ["O", 0.7419, 0.766, 0.7761], ["Ge", 0.4794, 0.8306, 0.9482], ["O", 0.4827, 0.9967, 0.6336], ["Ge", 0.1728, 0.5926, 0.6611], ["Ge", 0.814, 0.9005, 0.7515], ["O", 0.6039, 0.444, 0.8559], ["Ge", 0.7059, 0.9504, 0.6648], ["Ge", 0.1765, 0.2459, 0.7115]]}, "definitions": "The barrier for holes is the channel's valence edge less the insulator's, and that for electrons is the insulator's conduction edge less the channel's. By our own rule, the glass's valence edge passes over one filled level for every 20 anions, which in oxides usually puts it 0.2 to 0.7 eV under the highest, and with nitrogen can put it further. Its conduction edge passes over up to as many empty levels that are spread over fewer than ten atoms.", "run_times": ["r²SCAN and HSE06 on the channel's crystal (4 atoms): 11 s on 16 vCPUs (Intel Xeon).", "melt, quench and vibrations of the glass with PET-MAD, 6 runs (113 atoms): 2,566 to 3,112 s each on 4 vCPUs (AMD EPYC).", "r²SCAN relaxation of the glass in the DFT code, 6 runs (113 atoms): 136 to 574 s each on 16 vCPUs (AMD EPYC, Intel Xeon).", "levels of the glass in the DFT code, once with HSE06 and twice with dielectric-dependent PBE0, 6 runs (113 atoms): 417 to 1,131 s each on 16 vCPUs (AMD EPYC, Intel Xeon).", "melt and quench of the insulator on the channel with PET-MAD, 10 runs (296 atoms): 985 to 4,367 s each on 16 vCPUs (AMD EPYC, Intel Xeon).", "r²SCAN relaxation of the stack in the DFT code, 10 runs (386 atoms): 603 to 1,067 s each on 16 vCPUs (Intel Xeon)."]}